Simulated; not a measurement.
{"formula": "KPd2F5", "space_group": "Pnma", "property": "orbital make-up of the electronic states", "method": {"name": "r²SCAN, with Löwdin's projections of the states", "program": "our DFT code", "known_error": "In our tests on 61 crystals, our DFT code and VASP agreed within 0.05 eV on a centre and 1 point on a share nine times in ten, but another choice of orbitals often changes a share by 10 to 60% of itself, and typically moves a centre by 0.1 eV, or by 0.3 for an early metal's d and 0.7 for a metal's p."}, "notes": ["Our DFT code projects the states on free atoms' orbitals, made orthogonal by Löwdin's method, and our own script averages over energy, so counts and shares are approximate.", "A shell's centre is the mean energy of the middle 80% of its filled states, over all its element's atoms, and its marks are the means around their 10% and 90% points. Its count includes its share of the bonds, so a formally empty shell has one too.", "What a shell has below the lowest energy that is counted, as in the 2s bands of N, O and F, is left out, so its count can be short.", "Energies are from the valence-band top, and states are counted down to −12 eV, or −17 for K 3p. A shell may have gaps between its marks, so its centre is a mean and needn't be a level. Weight in a distant band can pull a mark far out, and the centre too.", "The shares of the highest filled and the lowest empty state are means over any states that are degenerate with them. Those within 0.3 eV can differ, since a flatter band nearby can outweigh that state.", "The rest of the states lies in shells that aren't named, such as most elements' outer s, or in no orbital, as between the atoms. Most metals' empty p shells aren't projected on, so their neighbours' counts and shares take in part of that weight.", "The remaining notes are on the crystal's structure and ground state.", "r²SCAN can choose the wrong magnetic order, or give one to a crystal that really has none."], "caution": "The crystal's structure or ground state is in some doubt; see the notes after the results.", "values": {"filled_shells": {"K 3p": {"electrons_per_atom": 6.0, "centre_eV": -12.44, "lower_mark_eV": -12.5, "upper_mark_eV": -12.4}, "Pd 4d": {"electrons_per_atom": 8.4, "centre_eV": -2.34, "lower_mark_eV": -6.1, "upper_mark_eV": -0.9}, "F 2p": {"electrons_per_atom": 5.6, "centre_eV": -4.87, "lower_mark_eV": -6.5, "upper_mark_eV": -2.5}}, "shares_within_0.3_eV_of_the_valence_band_top_percent": {"Pd 4d": 82, "F 2p": 11, "the rest": 6}, "shares_within_0.3_eV_of_the_conduction_band_bottom_percent": {"Pd 4d": 71, "F 2p": 23, "the rest": 6}, "shares_of_the_highest_filled_state_percent": {"Pd 4d": 81, "F 2p": 13, "the rest": 6}, "shares_of_the_lowest_empty_state_percent": {"Pd 4d": 72, "F 2p": 23, "the rest": 5}}, "structure": {"cell": {"a": 6.122, "b": 7.465, "c": 10.635}, "sites": [["K", "4c", 0.0146, 0.25, 0.3684], ["Pd", "4a", 0, 0, 0], ["Pd", "4c", 0.194, 0.25, 0.7145], ["F", "4c", 0.0464, 0.25, 0.099], ["F", "8d", 0.1838, 0.0674, 0.5808], ["F", "8d", 0.2101, 0.0562, 0.8405]], "relaxed_in": "r²SCAN", "starting_structure": "a calculated one from the Materials Project"}, "ground_state": {"method": "r²SCAN", "program": "our DFT code", "energy_above_hull_meV_per_atom": 8, "magnetic_order": "antiferromagnetic"}, "notes_on_the_results": {"notes": ["The highest energy at which K 3p holds most of the states is −12.36 eV, and the next band begins 4.95 eV above that.", "The remaining notes are on the crystal's structure and ground state.", "Without a U, the gap in r²SCAN of a compound with moments on an open d shell can be several times too narrow."]}, "run_times": {"this_property": ["Our DFT code, r²SCAN single point with density of states (32 atoms, 48 k-points, 432-point k-mesh for the density of states, spin-polarised): 3.0 min on 16 vCPUs (AMD EPYC)."]}}